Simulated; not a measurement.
{"formula": "Cr2O3", "space_group": "R-3c", "property": "pair of antisites", "of": {"defect": "Cr and O on each other's sites", "ends_as": "another defect, in which an exchanged atom lies far from the site that it was given", "charge": 0}, "method": {"name": "r²SCAN+U (U = 1 eV on Cr) supercell, relaxed in a fixed cell", "program": "dft", "known_error": "It wasn't checked against measurement; in our tests larger cells changed it by up to 0.52 eV, and may change it by more where the two atoms aren't neighbours or leave their sites."}, "notes": ["Two nearby atoms of unlike elements, from among Cr and O, were exchanged in an antiferromagnetic supercell of 120 atoms that repeats every 10.7 Å, and all atoms were relaxed in the fixed cell.", "Only the neutral defect was calculated, though in a crystal with a gap a charged one may cost less.", "The remaining notes are on the crystal's structure and ground state.", "In our tests on oxides, the gap in r²SCAN with a U missed measured ones by 0.5 eV on average, and was about as often too wide as too narrow.", "r²SCAN+U can choose the wrong magnetic order, or give one to a crystal that really has none."], "caution": "Some of these results are doubtful; see the notes after them.", "structure": {"cell": {"a": 4.967, "c": 13.635}, "sites": [["Cr", "12c", 0, 0, 0.1525], ["O", "18e", 0.3057, 0, 0.25]], "relaxed_in": "r²SCAN+U (U = 1 eV on Cr)", "starting_structure": "a measured one from the Crystallography Open Database"}, "values": {"energy_to_exchange_two_nearby_atoms_eV": 14.88}, "ground_state": {"method": "r²SCAN+U", "program": "dft", "energy_above_hull_meV_per_atom": 0, "magnetic_order": "antiferromagnetic"}, "notes_on_the_results": {"notes": ["The cheapest pair that stays exchanged is Cr–O (3.38 Å), whose exchange takes 14.88 eV.", "The exchanged Cr ends 1.9 Å from the site that it was given, so the energy is that of what the swap turns into, and not of a plain pair of antisites. The distances that shorten by 0.4 Å or more, to under 3.6 Å, are 1 Cr–Cr from 3.65 to 2.47 Å, 2 Cr–O from 2.86 to 1.98 Å, 1 Cr–O from 2.99 to 1.95 Å, 1 Cr–O from 2.99 to 2.06 Å, 1 Cr–O from 4.14 to 2.11 Å, 2 Cr–Cr from 4.59 to 3.01 Å and 5 more, which may include new bonds. One Cr atom moves by 1.9 Å.", "The exchanged atoms' moments: O +1.8 μB, against +0.0 on its own site; Cr +2.1 μB, against +2.4 on its own site. Each is counted in a sphere whose size follows the atom's shortest bond, so part of a change can come from that. It has a net moment of 2.00 μB. The crystal's gap in r²SCAN+U is 3.03 eV, and the swap leaves 4.0 electrons in it, about 0.5 eV above the valence band, and 1.0 electrons in it, about 1.4 eV above the valence band, and 4.0 empty states in it, about 2.3 eV above the valence band. Further empty levels lie down to about 0.2 eV under the conduction band, and further filled levels lie up to about 0.3 eV above the valence band.", "With a U, electrons can settle in several states. Those beside the swap weren't fully searched, and no start moved an electron between atoms, so a lower state may have been missed.", "A learned potential (PET-OMat) gave DFT its first guesses, and found no other low minimum by pushing the atoms around this pair, leaving aside any in which it goes back. Also relaxed: Cr–O (3.70 Å), 0.33 eV higher. Cr–O (1.97 Å), Cr–O (2.02 Å) and Cr–O (3.65 Å) don't count, since on relaxing one of the two atoms goes back to its own site. But the exchange of Cr–O (3.65 Å) then leaves another defect, with an atom of Cr 1.1 Å from the nearest Cr site. That takes only about 11.5 eV, on the relaxation's k-points and with no further check, so the crystal may disorder more easily than its swap suggests. The relaxation kept any symmetry that the pair has, which may be all that stops its atoms from going back."]}, "run_times": {"this_property": ["The learned potential PET-OMat, relaxations of a supercell with an antisite pair, 2 runs (120 atoms): 57 s (2 defect positions) and 99 s (3 defect positions) on 16 vCPUs.", "r²SCAN+U relaxation in a fixed cell, 7 runs (120 atoms, 8 k-points, spin-polarised): from 2.2 min (7 steps) to 12 min (6 steps) on 16 vCPUs, summing to 55 min.", "r²SCAN+U single point, 7 runs (spin-polarised): from 18 s (10 atoms, 216 k-points) to 3.1 min (120 atoms, 8 k-points) on 16 vCPUs, summing to 13 min.", "r²SCAN+U single point (10 atoms, 96 k-points, spin-polarised): 17 s on 4 vCPUs (Intel Xeon).", "Together these used 19 vCPU-hours.", "Its runs, timed or not, include those on the perfect crystal."]}}